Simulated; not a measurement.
{"film": "NbSi2", "face": "NbSi₂(10-12)", "precursor": "NbH3Cp2", "co_reactants": ["Si2H6"], "abbreviations": {"CpH": "cyclopentadiene, C5H6", "Cp": "cyclopentadienyl, C5H5"}, "about": "A calculated cycle of thermal atomic layer deposition (ALD), in growth on one face of the film itself, so it says nothing of nucleation on another material. Its values are calculated, and use a measurement only where they say so. The precursor and the process may never have been tried, and volatility wasn't calculated. * marks an adsorbed species, (g) a gas and (s) a solid. Formulas show which atoms are joined, and no multiple bonds.", "caveat": "In rev-vdW-DF2's tests of this slab with Cl, CO and an adatom, a finer k-mesh than the energies' moved an energy of adsorption by up to 0.006 eV (0.5%), a wider cell (where the site was the same) by 0.01 eV (1.0%), and more held layers by 0.03 eV (2.5%), where the percentages are of those energies' mean size.", "series": ["Thermal ALD on NbSi₂(10-12) with Si2H6, in which the metal's precursor changes", "Thermal ALD on NbSi₂(10-12) from NbH3Cp2, in which the co-reactant changes", "Thermal ALD from NbH3Cp2 and Si2H6, in which the film or its face changes"], "conditions": "NbH3Cp2 at 10 Pa for 2 s, then Si2H6 at 100 Pa for 10 s, each followed by 5 s in vacuum.", "method": {"slab": "The slab was cut from the crystal at rev-vdW-DF2's lattice (a = 4.810, c = 6.607 Å), and is 7.6 Å thick, with its lowest 52% of atoms held and Si outermost. In rev-vdW-DF2 it had the lowest surface energy, by only 1 to 3%, of 24 endings of 6 low-index faces that aren't polar, each in its smallest cell, at chemical potentials midway between those of the film's equilibria with its two neighbouring solids.", "dft": "Plane-wave PAW DFT in our DFT code. Each adsorbed fragment and each step was calculated alone on a slab about 11 to 14 Å wide. Learned potentials proposed poses and paths, and rev-vdW-DF2 gave the structures and the adsorbates' harmonic vibrations. r²SCAN+rVV10, optB88-vdW and RPBE are single points on those. optB88-vdW is close kin to rev-vdW-DF2, so their agreement shows little. RPBE has no dispersion, and can leave a molecule unbound on those structures, which acts as a false barrier to its landing, so its kinetics means little for bulky precursors.", "network": "The steps were listed by rule: the loss of each ligand, the scissions of small fragments, chosen transfers of H and of ligands, and the ways to volatile products. A step outside that list may be faster. A metal complex or silane that any of our cycles doses is taken only in the pose in which it lands, even where a step makes it on the face. Some have a form that is lower by 0.2 to about 2 eV, so such a step can be far too slow. A larger ligand breaks down only by the one or two routes that a rough search with the learned potential PET-MAD found easiest, and takes H in one order. That choice matters: for one Ru precursor, adding other cycles' carbon fragments cut the growth 7 to 600 times, and the precursor's own deposition thousands of times.", "rates": "Harmonic transition-state theory, on the adsorbates' own modes less a saddle's lowest, with those under 50 cm⁻¹ raised to that, and ideal gases with their full entropy. There's no tunnelling, and equivalent paths count once. Diffusion and a molecule's landing in its adsorbed state are assumed to have no barrier. An atom joins or leaves a solid, with no barrier, as a bare adatom. On a flat face a lone one usually lies well above the solid, so the last ligand may leave more easily at a real step or island. A metal atom can also do so with one of the face's O, as at a kink, and in a further run with one halogen. Either can give etching, which may or may not be real. Where DFT's layers of a compound film's own elements, or of Al or Zn, gather into islands, atoms also pass straight between those and the solids, which can speed etching as well as growth, though a step's values are a lone adatom's. Other atoms first have to leave theirs.", "simulation": "Our own mean-field rate equations, with 15 sites a nm² and nothing fitted to measurements, ran from the clean face for up to 100 cycles. Residues can go on building up for thousands, so even a growth that isn't marked as still changing may later fall, or stop. By-products never return, one with a metal, Si or B but no C or H leaves no faster than its vapour pressure in that functional allows (where it isn't also a reactant, and the calculated solids and 100 Pa of O2 can make it up; RPBE's is often many powers of ten above the others', and can give false etching), and the face keeps its structure. In a cycle, residues stay on top and block the face, and a solid that their chemical potentials favour is only noted. The precursor was also run by itself, on the steps that all its cycles on this face share, and once more with its metal's carbides, nitrides, oxides and phosphides free to grow and one atomic layer of the film within reach. Any carbon of its own can also become graphite, with no barrier, in a third such run, and in no other. In those three its own O, and its N except on a nitride, are crowded as its other fragments are. No other solid has a surface of its own, so the model can miss the growth of an oxide that ends a real window. The cycles ended sooner only where they repeated exactly, or were very slow to integrate. Any others are marked as still changing if their deposit varied by over 5% plus 0.005 atoms a nm² in the last 30, unless they swing. A swing's mean can depend on the time steps. The metal and each calculated compound of the film's two elements can grow, with no barrier to nucleation or to mixing, though a bare metal atom reaches a compound only through its pure solid, and one atomic layer of the earlier film can react in each cycle, or in the whole of a reactant's run by itself. Many windows rest on that depth. Si or B that nothing takes up stays adsorbed, so its dose limits itself by assumption. Bare foreign adatoms that are under 1e-20 a site name no solid, unless the face also holds islands of them, or bare carbon chains.", "crowding": "A fragment's binding weakens as in DFT's layers of it, or of one with the same two or more atoms other than H, and steeply beyond the densest, which a small cell can make too sharp for a large ligand. Any other, and NH3, is raised by the layer's spreading pressure times its van der Waals footprint, and if it's volatile by at most its binding. Any attraction in DFT's layers is left out, unless single atoms gather into islands. A gas with a calculated vapour pressure counts as volatile above 1e-4 Pa, a sharp switch that can itself start or stop the growth. Only this cycle's own layers lend their curves, so another cycle on this face may crowd the same fragment differently. A molecule that may lie on top of the layer takes almost no room, so one that evaporates slowly can pile up past a layer. A metal complex's saddle is raised as its reactants are, and any other by the mean of its two sides. There are no hydrogen bonds between unlike species, so NH3 and H2O are hindered too much. In 5678 of our rev-vdW-DF2 calculations of a fragment or a saddle in a layer of another, made after this rule was chosen, the mean rise was 0.52 eV, and 0.80 eV by this rule, whose mean error was 0.50 eV (77% of the rises' mean size). 40% of those layers were of O, CO, Cl or F, and 75% on pure metals. A full layer can jam, since a step's products need their whole size in it, which can give a false lack of growth. Growth can be very sensitive to those sizes: making one residue 7% smaller cut one cycle's a hundredfold, and giving fragments that differ only in H their own sizes, in place of one, moved some onsets by over 200 K, in several functionals alike. The model also assumes that H crowds only H, that bare metal atoms crowd only each other, that a co-reactant's own O, N, halogen, Si, B, Al or Zn species crowd only each other (but for O beside a halide or oxide precursor), and that all the rest crowd each other. In DFT's layers those groups do crowd each other. The assumption stands in for a real layer's defects and for reactions on top of it, so the groups' amounts can add up to more than a real face holds. One further run has a single group. Where a layer was calculated in two cells, and its lone fragment binds more strongly in the wider one than in the narrower, that gain is left out, as is any smaller repulsion."}, "checks_against_measurements": ["This model missed our pass mark against published processes (70% of each outcome right, and temperatures within 50 K, better than guessing their median and 75% in order). So did an earlier version, whose cases guided its changes. It ran at its own doses, on flat faces, and is fitted to no case, but wasn't built blind to any. Growth counted, self-limited or not, at any temperature that the paper tried, unless one foreign solid stayed favoured. The figures are rev-vdW-DF2's. Its new cases are too few for a pass. Of 6 processes that grew the metal, it grew it in 3, but all of those are just old cases with one more dose. In 6 that grew an oxide or a nitride, it grew no metal, but nothing else either. For 7 precursors, its temperatures of decomposition were a mean 219 K from the published ones (42% of the absolute temperature; +162 K with its sign), or 120 K (23%; +40 K) if their carbon can become graphite, against 85 K for guessing their median. Many of the published ones are only upper bounds, and one is disputed. On the old cases, which are no test of the changes, it grew the metal in 19 of the 24 that did (RPBE in 4, and rev-vdW-DF2 in 2 if every adsorbate crowds every other), and wrongly in 3 of the 11 that didn't. It was off by 78 K (16%; +58 K) in 18 lowest reported temperatures of growth, against 47 K for guessing, and by 267 K (50%; +255 K) in 8 of decomposition, or 126 K (24%; +37 K) with graphite, against 86 K. Temperatures outside 50 to 650 °C count as those ends, and without graphite 9 of the 15 precursors didn't decompose below 650 °C. Most of the processes that grew the metal burn the ligands of Ru, Rh or Ir, and none confirms the model's growth from a chloride, or of a silicide or an aluminide.", "Against the tabulated enthalpies of 26 whole reactions of 12 precursors (halides, carbonyls and RuO₄), for each molecule of precursor, the mean absolute error was 1.57 eV (47% of the mean size) in rev-vdW-DF2, 1.59 (47%) in r²SCAN+rVV10, 1.94 (57%) in optB88-vdW and 1.76 (52%) in RPBE. Every one was too far uphill in every method, so the methods' spread doesn't show this error. VASP repeated three of them in all but RPBE, and was a further 0.05 to 0.36 eV uphill (2% to 13% of the error). In rev-vdW-DF2, 93 differences between them of over 0.3 eV (5.1 on average) were 15% off, and 95% had the right sign. So rev-vdW-DF2 missed our pass mark (0.5 eV and 15%). For 3 that burn two precursors' ligands, the mean absolute error was 5.53 eV (8.9% of the mean size) in rev-vdW-DF2, 4.46 (7.1%) in r²SCAN+rVV10, 5.67 (9.1%) in optB88-vdW and 4.88 (7.8%) in RPBE. So rev-vdW-DF2 missed our pass mark (the same).", "Against 15 barriers of small molecules on Ru, Rh, Ir and NiAl, derived from measurements (three are those of functionals that match molecular beams, one of them RPBE), the mean absolute error was 0.41 eV (46% of the mean size) in rev-vdW-DF2, 0.50 (55%) in r²SCAN+rVV10, 0.35 (39%) in optB88-vdW and 0.16 (18%) in RPBE. On average rev-vdW-DF2 put the 7 from the gas 0.56 eV (77%) too low, the 5 splittings on the surface 0.29 eV (31%) too low and the 3 recombinations 0.28 eV (22%) too high. In rev-vdW-DF2, 29 differences between them of over 0.2 eV (0.87 on average) were 58% off, and 86% had the right sign. So rev-vdW-DF2 missed our pass mark (0.2 eV and 25%, with differences under 50% off and 85% right in sign). RPBE met it. Trends between faces are barely tested. No measured case had a halogen, a precursor or a large ligand, or was on Mo or a silicide.", "Against 9 binding energies of H, O and small molecules on Ru, Rh and Ir, derived from measurements, the mean absolute error was 0.33 eV (29% of the mean size) in rev-vdW-DF2, 0.49 (43%) in r²SCAN+rVV10, 0.33 (29%) in optB88-vdW and 0.29 (25%) in RPBE. In rev-vdW-DF2, all of them were too strong. RPBE's error is mostly that of NH₃ and two alkanes, which it binds too weakly or not at all. In rev-vdW-DF2, 7 differences between them of over 0.2 eV (0.61 on average) were 25% off, and 100% had the right sign. So rev-vdW-DF2 missed our pass mark (0.2 eV and 25%, with differences under 50% off and 85% right in sign). Trends between faces are barely tested. No measured case had a halogen, a precursor or a large ligand, or was on Mo or a compound."], "this_network": {"fragments": 73, "steps": {"with a saddle": 95, "with no saddle on their lowest proposed path": 2, "with an estimated top": 5}, "layers": 12}, "how_steps_are_given": "Each functional's list is the reaction energy and the barrier (electronic, in eV), and log10 of the rate constant per second at 200, 300 and 400 °C. All are for the bare face, and count from reactants that lie apart, so crowding changes them. A rate is the constant times each reactant's coverage, and a landing's is for one site at its dose's pressure. The bonds and the prefactor are rev-vdW-DF2's, and the prefactor goes with the electronic barrier at 300 °C. The lists of fastest steps rank only scissions, chosen transfers and desorption, and not additions or most other reverse steps, which may be faster.", "cycle": {"simulation": "rev-vdW-DF2's at 400 °C", "outcome": "no growth of NbSi2, with solid SiC favoured", "route": "A closed route for one unit of film, which doesn't run at any useful rate. It's pieced together from the commonest steps in any of that simulation's cycles, with a preference for taking up a co-reactant and for ordinary by-products.", "net": {"reaction": "NbH3Cp2(g) + 2 Si2H6(g) → NbSi2(s) + 2 cyclo[CH(SiH3)CHCHCHCH](g) + 9/2 H2(g)", "electronic energy, and free energy at 200, 300 and 400 °C with each gas at 1 bar, in eV": {"rev-vdW-DF2": [-1.07, -3.14, -3.54, -3.94], "r²SCAN+rVV10": [-0.8, -2.87, -3.27, -3.67], "optB88-vdW": [-0.72, -2.79, -3.19, -3.59], "RPBE": [-0.71, -2.79, -3.18, -3.58]}, "agreement": "The functionals agree on the sign at 300 °C, where they differ by up to 0.36 eV, or 11% of its mean size.", "by_other_methods": {"about": "Enthalpy at 298 K, partly from measurement. The gases and the solid's free atoms are in each method, in Gaussians, with rev-vdW-DF2's vibrations. The atoms condense by their elements' measured enthalpies of sublimation (CRC Handbook, 2000), and a compound forms from its elements in rev-vdW-DF2. It has no spin–orbit coupling, whose lowering of a heavy atom would put deposition further downhill. No rate or simulation uses it. Against the tabulated enthalpies of 12 reductions of gaseous halides and oxides by H₂, the mean absolute error was 0.46 eV (20% of the mean size) in ωB97M-V, 0.55 (23%) in ωB97M(2) and 0.35 (15%) in CCSD(T). So ωB97M-V missed our pass mark (0.5 eV and 15%). On the 26 reactions by which the slabs' methods were checked, the mean absolute error was 0.72 eV (21% of the mean size) in ωB97M-V, 0.85 (25%) in ωB97M(2) and 0.32 (9.4%) in CCSD(T). On the 3 that burn ligands, the mean absolute error was 1.68 eV (2.7% of the mean size) in ωB97M-V, 1.68 (2.7%) in ωB97M(2) and 0.32 (2.1%) in CCSD(T) (on the 1 that gave a value). No scored case had Rh or Ir.", "enthalpy_at_25_°C_eV": {"CCSD(T)": -1.4, "ωB97M-V": -1.61, "ωB97M(2)": -1.25}}}, "doses": [{"dose": "NbH3Cp2", "sum": "NbH3Cp2(g) + 4 Si* → NbSi2(s) + 2 cyclo[CH(Si)CHCHCHCH]* + 3/2 H2(g)", "steps": [{"step": "NbH3Cp2(g) → NbH3Cp2*", "rev-vdW-DF2": [-1.51, 0.0, 3.7, 3.7, 3.7], "r²SCAN+rVV10": [-1.64, 0.0, 3.7, 3.7, 3.7], "optB88-vdW": [-1.54, 0.0, 3.7, 3.7, 3.7], "RPBE": [-0.16, 0.0, 0.2, 0.1, 0.1]}, {"step": "NbH3Cp2* → NbH3(Cp)* + (Cp)*", "rev-vdW-DF2": [-1.43, 0.37, 8.8, 9.3, 9.7], "r²SCAN+rVV10": [-1.52, 0.46, 7.9, 8.6, 9.1], "optB88-vdW": [-1.28, 0.44, 8.1, 8.8, 9.3], "RPBE": [-1.0, 0.71, 5.1, 6.3, 7.2], "bonds_at_the_saddle": "Nb–C 2.73 Å", "log10_prefactor": 12.6}, {"step": "NbH3(Cp)* → NbH2(Cp)* + H*", "rev-vdW-DF2": [-0.58, 0.31, 10.4, 10.9, 11.3], "r²SCAN+rVV10": [-0.65, 0.33, 10.1, 10.7, 11.1], "optB88-vdW": [-0.59, 0.31, 10.4, 10.9, 11.3], "RPBE": [-0.6, 0.29, 10.5, 11.0, 11.4], "bonds_at_the_saddle": "Nb–H 2.59 Å", "log10_prefactor": 13.6}, {"step": "NbH2(Cp)* → NbH(Cp)* + H*", "rev-vdW-DF2": [-0.22, 0.25, 10.7, 11.2, 11.5], "r²SCAN+rVV10": [-0.32, 0.14, 12.0, 12.2, 12.4], "optB88-vdW": [-0.18, 0.28, 10.4, 10.9, 11.3], "RPBE": [-0.41, 0.07, 12.7, 12.8, 12.8], "bonds_at_the_saddle": "Nb–H 2.45 Å", "log10_prefactor": 13.4}, {"step": "NbH(Cp)* → Nb(Cp)* + H*", "rev-vdW-DF2": [-0.06, 0.54, 8.1, 9.1, 9.7], "r²SCAN+rVV10": [-0.1, 0.59, 7.6, 8.6, 9.3], "optB88-vdW": [-0.03, 0.56, 7.9, 8.8, 9.5], "RPBE": [-0.1, 0.51, 8.4, 9.3, 9.9], "bonds_at_the_saddle": "Nb–H 2.56 Å", "log10_prefactor": 13.8}, {"step": "Nb(Cp)* → Nb(cyclo[CCHCHCHCH])* + H*", "rev-vdW-DF2": [0.16, 1.55, -2.4, 0.1, 2.0], "r²SCAN+rVV10": [0.12, 1.67, -3.8, -1.0, 1.0], "optB88-vdW": [0.2, 1.66, -3.7, -0.9, 1.1], "RPBE": [0.36, 1.77, -4.8, -1.8, 0.3], "bonds_at_the_saddle": "C–H 1.71 Å", "log10_prefactor": 13.8}, {"step": "Nb(cyclo[CCHCHCHCH])* → Nb* + cyclo[CCHCHCHCH]*", "note": "Its top is the highest of several saddles.", "rev-vdW-DF2": [1.46, 2.76, -15.9, -10.8, -7.2], "r²SCAN+rVV10": [1.2, 2.89, -17.2, -11.9, -8.2], "optB88-vdW": [1.45, 2.73, -15.5, -10.5, -7.0], "RPBE": [1.72, 2.91, -17.4, -12.1, -8.3], "bonds_at_the_saddle": "Nb–C 3.70 Å", "log10_prefactor": 13.5}, {"step": "cyclo[CCHCHCHCH]* + H* → (Cp)*", "rev-vdW-DF2": [0.51, 1.48, -0.8, 1.9, 3.8], "r²SCAN+rVV10": [0.63, 1.65, -2.6, 0.4, 2.6], "optB88-vdW": [0.46, 1.45, -0.5, 2.2, 4.0], "RPBE": [0.25, 1.1, 3.2, 5.2, 6.6], "bonds_at_the_saddle": "C–H 1.53 Å", "log10_prefactor": 14.9}, {"step": "(Cp)* + Si* → cyclo[CH(Si)CHCHCHCH]*", "times": "2", "rev-vdW-DF2": [-0.25, 4.9, 6.3, 7.3], "r²SCAN+rVV10": [-0.17, 0.96, 2.9, 4.7, 5.9], "optB88-vdW": [-0.15, 0.86, 4.0, 5.6, 6.7], "RPBE": [-0.12, 0.98, 2.7, 4.5, 5.8], "bonds_at_the_saddle": "Si–C 2.34 Å", "log10_prefactor": 13.2}, {"step": "2 H* → H2*", "times": "3/2", "note": "Its top is the highest of several saddles.", "rev-vdW-DF2": [0.68, 1.35, -0.7, 1.9, 3.7], "r²SCAN+rVV10": [1.51, -2.5, 0.4, 2.5], "optB88-vdW": [0.68, 1.31, -0.3, 2.2, 4.0], "RPBE": [0.61, 1.27, 0.1, 2.6, 4.3], "bonds_at_the_saddle": "H–H 0.77 Å", "log10_prefactor": 13.7}, {"step": "H2* → H2(g)", "times": "3/2", "rev-vdW-DF2": [0.23, 0.23, 13.0, 13.1, 13.1], "r²SCAN+rVV10": [0.3, 0.3, 12.4, 12.8, 13.1], "optB88-vdW": [0.16, 0.16, 13.0, 13.1, 13.1], "RPBE": [0.02, 0.02, 13.0, 13.1, 13.1], "log10_prefactor": 15.1}, {"step": "Nb* → Nb(s)", "reaction_energy_eV": {"rev-vdW-DF2": -0.3, "r²SCAN+rVV10": 0.05, "optB88-vdW": -0.34, "RPBE": -0.16}}, {"step": "1/2 Nb(s) + Si* → 1/2 NbSi2(s)", "times": "2", "reaction_energy_eV": {"rev-vdW-DF2": -0.68, "optB88-vdW": -0.56, "RPBE": -0.66}}]}, {"dose": "Si2H6", "sum": "2 cyclo[CH(Si)CHCHCHCH]* + 2 Si2H6(g) → 2 cyclo[CH(SiH3)CHCHCHCH](g) + 3 H2(g) + 4 Si*", "steps": [{"step": "Si2H6(g) → Si2H6*", "times": "2", "rev-vdW-DF2": [-0.98, 0.0, 5.0, 5.0, 4.9], "r²SCAN+rVV10": [-1.0, 0.0, 5.0, 5.0, 4.9], "optB88-vdW": [-0.82, 0.0, 5.0, 5.0, 4.9], "RPBE": [-0.14, 0.0, 2.7, 2.5, 2.5]}, {"step": "Si2H6* → SiH3SiH2* + H*, with no saddle by assumption", "times": "2", "note": "Many starts of Si2H6* fell apart as they relaxed on the learned potential PET-MAD, so the simulation lets it split and rejoin with no saddle, beside any path that has one. DFT didn't test that.", "reaction_energy_eV": {"rev-vdW-DF2": -1.02, "r²SCAN+rVV10": -1.2, "optB88-vdW": -0.77, "RPBE": -0.79}}, {"step": "SiH3SiH2* → SiH2* + SiH3*", "times": "2", "rev-vdW-DF2": [-0.34, 0.84, 4.1, 5.8, 6.9], "r²SCAN+rVV10": [-0.31, 0.93, 3.2, 5.0, 6.2], "optB88-vdW": [-0.48, 0.59, 6.8, 8.0, 8.8], "RPBE": [-0.38, 0.87, 3.8, 5.5, 6.6], "bonds_at_the_saddle": "Si–Si 3.87 Å", "log10_prefactor": 13.2}, {"step": "SiH3* → SiH2* + H*", "times": "2", "rev-vdW-DF2": [-0.4, 0.15, 12.4, 12.5, 12.6], "r²SCAN+rVV10": [-0.42, 0.2, 11.9, 12.1, 12.3], "optB88-vdW": [-0.23, 0.34, 10.4, 10.9, 11.2], "RPBE": [-0.38, 0.17, 12.2, 12.3, 12.5], "bonds_at_the_saddle": "Si–H 2.27 Å", "log10_prefactor": 13.9}, {"step": "SiH2* → SiH* + H*", "times": "4", "rev-vdW-DF2": [-0.38, 0.03, 13.0, 13.1, 13.1], "r²SCAN+rVV10": [-0.47, 0.01, 13.0, 13.1, 13.1], "optB88-vdW": [-0.39, 0.04, 13.0, 13.1, 13.1], "RPBE": [-0.31, 0.08, 12.7, 12.8, 12.8], "bonds_at_the_saddle": "Si–H 1.97 Å", "log10_prefactor": 13.3}, {"step": "SiH* → Si* + H*", "times": "4", "rev-vdW-DF2": [0.01, 0.75, 6.1, 7.4, 8.3], "r²SCAN+rVV10": [0.0, 0.91, 4.4, 6.0, 7.1], "optB88-vdW": [-0.05, 0.79, 5.7, 7.1, 8.1], "RPBE": [0.01, 0.77, 5.9, 7.2, 8.2], "bonds_at_the_saddle": "Si–H 1.95 Å", "log10_prefactor": 14.0}, {"step": "cyclo[CH(Si)CHCHCHCH]* + H* → cyclo[CH(SiH)CHCHCHCH]*", "times": "2", "rev-vdW-DF2": [0.36, 0.38, 9.0, 9.8, 10.3], "r²SCAN+rVV10": [0.42, 0.45, 8.4, 9.2, 9.8], "optB88-vdW": [0.36, 0.39, 9.0, 9.7, 10.2], "RPBE": [0.37, 0.39, 8.9, 9.7, 10.2], "bonds_at_the_saddle": "Si–H 1.97 Å", "log10_prefactor": 13.1}, {"step": "cyclo[CH(SiH)CHCHCHCH]* + H* → cyclo[CH(SiH2)CHCHCHCH]*", "times": "2", "rev-vdW-DF2": [-0.01, 0.74, 5.5, 6.8, 7.8], "r²SCAN+rVV10": [-0.05, 0.72, 5.7, 7.0, 8.0], "optB88-vdW": [-0.08, 0.76, 5.3, 6.7, 7.7], "RPBE": [0.1, 0.89, 3.9, 5.6, 6.7], "bonds_at_the_saddle": "Si–H 2.08 Å", "log10_prefactor": 13.4}, {"step": "cyclo[CH(SiH2)CHCHCHCH]* + H* → cyclo[CH(SiH3)CHCHCHCH]*", "times": "2", "rev-vdW-DF2": [0.31, 0.36, 9.5, 10.2, 10.7], "r²SCAN+rVV10": [0.34, 0.4, 9.1, 9.9, 10.4], "optB88-vdW": [0.32, 0.39, 9.3, 10.0, 10.4], "RPBE": [0.31, 0.36, 9.5, 10.2, 10.7], "bonds_at_the_saddle": "Si–H 2.04 Å", "log10_prefactor": 13.4}, {"step": "cyclo[CH(SiH3)CHCHCHCH]* → cyclo[CH(SiH3)CHCHCHCH](g)", "times": "2", "rev-vdW-DF2": [2.17, 2.17, -3.0, 1.1, 3.9], "r²SCAN+rVV10": [2.38, 2.38, -5.1, -0.7, 2.3], "optB88-vdW": [1.94, 1.94, -0.5, 3.1, 5.6], "RPBE": [0.56, 0.56, 13.0, 13.1, 13.1], "log10_prefactor": 20.2}, {"step": "2 H* → H2*", "times": "3", "values": "as above"}, {"step": "H2* → H2(g)", "times": "3", "values": "as above"}]}]}, "competing_reactions": {"fastest_steps_of_each_reactant_and_ligand": {"NbH3Cp2*": [{"step": "NbH3Cp2* → NbH3(cyclo[CCHCHCHCH])(Cp)* + H*", "rev-vdW-DF2": [-0.82, 0.33, 11.1, 11.4, 11.6], "r²SCAN+rVV10": [-0.92, 0.46, 9.6, 10.1, 10.6], "optB88-vdW": [-0.66, 0.48, 9.4, 10.0, 10.4], "RPBE": [-0.31, 0.83, 5.7, 7.0, 7.8], "bonds_at_the_saddle": "C–H 1.44 Å", "log10_prefactor": 14.2}, {"step": "NbH3Cp2* → NbH2Cp2* + H*", "rev-vdW-DF2": [-1.08, 0.28, 10.2, 10.6, 10.8], "r²SCAN+rVV10": [-1.2, 0.25, 10.6, 10.9, 11.1], "optB88-vdW": [-1.03, 0.42, 8.8, 9.4, 9.9], "RPBE": [-0.94, 4.9, 6.2, 7.2], "bonds_at_the_saddle": "Nb–H 2.72 Å", "log10_prefactor": 13.1}, {"step": "NbH3Cp2* → NbH3(Cp)* + (Cp)*", "values": "as above"}, {"step": "NbH3Cp2* → NbH3Cp2(g)", "rev-vdW-DF2": [1.51, 1.51, 2.1, 4.8, 6.6], "r²SCAN+rVV10": [1.64, 1.64, 0.6, 3.5, 5.6], "optB88-vdW": [1.54, 1.54, 1.7, 4.4, 6.3], "RPBE": [0.16, 0.16, 13.0, 13.1, 13.1], "log10_prefactor": 18.0}], "Si2H6*": [{"step": "Si2H6* → SiH3SiH2* + H*", "rev-vdW-DF2": [-1.02, 0.0, 13.0, 13.1, 13.1], "r²SCAN+rVV10": [-1.2, 0.0, 13.0, 13.1, 13.1], "optB88-vdW": [-0.77, 0.01, 13.0, 13.1, 13.1], "RPBE": [-0.79, 0.01, 13.0, 13.1, 13.1], "bonds_at_the_saddle": "Si–H 1.92 Å", "log10_prefactor": 13.1}, {"step": "Si2H6* → 2 SiH3*", "rev-vdW-DF2": [-0.96, 0.22, 10.1, 10.5, 10.8], "r²SCAN+rVV10": [-1.08, 0.22, 10.1, 10.5, 10.8], "optB88-vdW": [-1.01, 0.29, 9.4, 9.9, 10.3], "RPBE": [-0.79, 0.33, 9.0, 9.6, 10.0], "bonds_at_the_saddle": "Si–Si 2.45 Å", "log10_prefactor": 12.5}, {"step": "Si2H6* → Si2H6(g)", "rev-vdW-DF2": [0.98, 0.98, 6.3, 8.1, 9.3], "r²SCAN+rVV10": [1.0, 1.0, 6.1, 7.9, 9.2], "optB88-vdW": [0.82, 0.82, 8.0, 9.5, 10.5], "RPBE": [0.14, 0.14, 13.0, 13.1, 13.1], "log10_prefactor": 16.7}], "(Cp)*": [{"step": "(Cp)* → cyclo[CCHCHCHCH]* + H*", "rev-vdW-DF2": [-0.51, 0.97, 4.5, 6.1, 7.2], "r²SCAN+rVV10": [-0.63, 1.01, 4.1, 5.7, 6.9], "optB88-vdW": [-0.46, 0.99, 4.3, 5.9, 7.1], "RPBE": [-0.25, 0.86, 5.7, 7.1, 8.1], "bonds_at_the_saddle": "C–H 1.53 Å", "log10_prefactor": 14.6}, {"step": "(Cp)* → CHCHCHCHCH*", "rev-vdW-DF2": [-0.32, 1.23, 0.1, 2.3, 3.8], "r²SCAN+rVV10": [-0.26, 1.27, -0.3, 1.9, 3.5], "optB88-vdW": [-0.27, 1.32, -0.9, 1.5, 3.1], "RPBE": [0.07, 1.54, -3.2, -0.4, 1.5], "bonds_at_the_saddle": "C–C 2.03 Å", "log10_prefactor": 13.1}]}, "the_precursor_alone": {"about": "One dose and purge of the precursor on the clean face at 400 °C, in rev-vdW-DF2's simulation.", "gases_given_off_less_taken_up_per_nm2": {"H2(g)": 5.9, "NbH3Cp2(g)": -1.9, "C2H2(g)": 0.31, "CpH(g)": 0.015, "SiH4(g)": 0.0076}, "left_on_each_nm2": {"Nb(cyclo[CCHCHCHCH])*": 1.9, "Si*": 1.5, "CHCHCHCC*": 0.96, "CCC*": 0.66, "cyclo[CH(Si)CHCHCHCH]*": 0.27, "cyclo[CCCHCHCH]*": 0.085}, "one_of_its_routes": "NbH3Cp2(g) → Nb(cyclo[CCHCHCHCH])* + CHCHCHCC* + 3 H2(g)", "steps": [{"step": "NbH3Cp2(g) → NbH3Cp2*", "values": "as above"}, {"step": "NbH3Cp2* → NbH3(cyclo[CCHCHCHCH])(Cp)* + H*", "values": "as above"}, {"step": "NbH3(cyclo[CCHCHCHCH])(Cp)* → NbH3(Cp)* + cyclo[CCHCHCHCH]*", "rev-vdW-DF2": [-1.11, 1.2, 1.2, 3.5, 5.1], "r²SCAN+rVV10": [-1.24, 1.38, -0.6, 2.0, 3.8], "optB88-vdW": [-1.07, 1.13, 2.1, 4.2, 5.7], "RPBE": [-0.93, 0.94, 4.1, 5.9, 7.1], "bonds_at_the_saddle": "Nb–C 3.06 Å", "log10_prefactor": 14.1}, {"step": "NbH3(Cp)* → NbH2(Cp)* + H*", "values": "as above"}, {"step": "NbH2(Cp)* → NbH(Cp)* + H*", "values": "as above"}, {"step": "NbH(Cp)* → Nb(Cp)* + H*", "values": "as above"}, {"step": "Nb(Cp)* → Nb(cyclo[CCHCHCHCH])* + H*", "values": "as above"}, {"step": "cyclo[CCHCHCHCH]* → cyclo[CCCHCHCH]* + H*", "rev-vdW-DF2": [-0.41, 1.01, 4.5, 6.0, 7.1], "r²SCAN+rVV10": [-0.51, 1.19, 2.6, 4.5, 5.8], "optB88-vdW": [-0.38, 1.08, 3.8, 5.5, 6.6], "RPBE": [-0.28, 1.09, 3.7, 5.3, 6.6], "bonds_at_the_saddle": "C–H 1.56 Å", "log10_prefactor": 15.0}, {"step": "cyclo[CCCHCHCH]* → CHCHCHCC*", "rev-vdW-DF2": [-0.07, 1.82, -4.8, -1.5, 0.8], "r²SCAN+rVV10": [0.08, 2.07, -7.4, -3.7, -1.0], "optB88-vdW": [-0.06, 1.74, -3.9, -0.8, 1.4], "RPBE": [0.18, 1.68, -3.2, -0.2, 1.9], "bonds_at_the_saddle": "C–C 2.32 Å", "log10_prefactor": 14.5}, {"step": "2 H* → H2*", "times": "3", "values": "as above"}, {"step": "H2* → H2(g)", "times": "3", "values": "as above"}]}, "by_thermodynamics": {"about": "Each reactant's most favourable overall reaction by itself or with the film, whatever its rate, among the calculated solids and this network's gases, by rev-vdW-DF2's free energy at 300 °C.", "NbH3Cp2": {"reaction": "3 NbSi2(s) + NbH3Cp2(g) → 4 NbC(s) + 6 SiC(s) + 13/2 H2(g)", "electronic energy, and free energy at 200, 300 and 400 °C with each gas at 1 bar, in eV": {"rev-vdW-DF2": [-4.3, -8.29, -8.86, -9.45], "r²SCAN+rVV10": [-4.55, -8.54, -9.11, -9.7], "optB88-vdW": [-5.25, -9.25, -9.82, -10.4], "RPBE": [-0.96, -4.95, -5.52, -6.11]}, "agreement": "The functionals agree on the sign at 300 °C, where they differ by up to 4.30 eV, or 52% of its mean size."}, "Si2H6": {"reaction": "Si2H6(g) → 2 Si(s) + 3 H2(g)", "electronic energy, and free energy at 200, 300 and 400 °C with each gas at 1 bar, in eV": {"rev-vdW-DF2": [-0.58, -1.56, -1.74, -1.92], "r²SCAN+rVV10": [-0.48, -1.46, -1.64, -1.82], "optB88-vdW": [-0.52, -1.49, -1.67, -1.86], "RPBE": [-0.12, -1.1, -1.28, -1.46]}, "agreement": "The functionals agree on the sign at 300 °C, where they differ by up to 0.46 eV, or 29% of its mean size."}}, "decomposition_in_the_gas": {"method": "Single points in Gaussian bases in our DFT code, on PBE0-D3(BJ) structures, for the single steps that a search with the learned potential OrbMol-v2 found likeliest. Saddles have transition-state theory's rates, and bonds that break without one a ceiling, from rejoining at every collision. The rates are for 10 Pa of the vapour in 100 Pa of N2, and are forward ones alone, so less is lost where the products rejoin. Surfaces, chains and routes of several steps aren't counted, and can be far faster. Against 5 measured rates of silanes' and aluminium alkyls' eliminations at high pressure, the rates were off by a mean factor of 18.1 in ωB97M-V, 19.8 in PBE0-D3(BJ) and 86.0 in r²SCAN-D4. As free-energy barriers, in ωB97M-V, 8 differences between them of over 0.2 eV (0.68 on average) were 29% off, and 100% had the right sign. So ωB97M-V missed our pass mark (tenfold, with differences under 50% off and 85% right in sign). No transition metal's rate was checked, nor the slowing at low pressure. These rates aren't in the simulation.", "NbH3Cp2": {"fastest_at_400_°C": "NbH3Cp2 → NbHCp2 + H2", "doubts": ["Some of these results are doubtful; see the notes after them."], "log10 of a ceiling on the calculated channels' forward rate per second at 200, 300 and 400 °C": {"ωB97M-V": [6.1, 6.6, 6.7], "PBE0-D3(BJ)": [5.9, 6.5, 6.7], "r²SCAN-D4": [5.9, 6.5, 6.7], "ωB97M(2)": [5.7, 6.4, 6.7], "CCSD(T)": [5.7, 6.4, 6.7]}, "notes_on_the_results": {"doubts": ["The fastest channel, NbH3Cp2 → NbHCp2 + H2, needs a change of spin, so its real rate may be lower by many powers of ten."]}}, "Si2H6": {"fastest_at_400_°C": "Si2H6 → SiH4 + SiH2", "doubts": ["Some of these results are doubtful; see the notes after them."], "log10 of the calculated channels' forward rate per second at 200, 300 and 400 °C": {"ωB97M-V": [-7.6, -3.8, -1.2], "PBE0-D3(BJ)": [-9.8, -5.4, -2.5], "r²SCAN-D4": [-9.9, -5.5, -2.6], "ωB97M(2)": [-8.0, -4.1, -1.5], "CCSD(T)": [-8.0, -4.1, -1.5]}, "notes_on_the_results": {"doubts": ["This molecule is one of the check's. At 327 °C and high pressure, ωB97M-V's rate for single molecules is 25 times too fast."]}}}}, "simulated_growth": {"about": "Simulated every 25 °C. Growth is the metal's atoms a nm² in the last cycle, and counts from 0.15. It's unlimited, as in chemical vapour deposition, if it's over 30 or if a dose of the precursor by itself still deposits over a quarter as much after 200 to 1,900 s of it, on the shared steps, which lack any traps or routes that this cycle's add. That deposit may then still be changing, by tenfold or more. What one reactant deposits otherwise is named at about that share, and etching is a net loss of the metal. Such rates assume an endless supply of gas. Self-limited growth needn't be saturated, since the cycle may clear the residues that stop a reactant by itself. A window is where growth is self-limited, the metal's share of the deposit is within 9 at.% of the film's, the precursor doesn't go on depositing with its residues, and no foreign solid is named. One is named only if it's favoured at the end of every dose (in unlimited growth, of the precursor's), among the elements and the incomplete set of compounds, nearly all binary, that were calculated. The face also has to hold over one atom a nm² of each of its foreign elements, even if only in whole ligands, so a solid may be favoured within a window too. Of several, the one that gains most for each of its atoms is named, though another may be more stable. All four functionals put every checked deposition from a halide, a carbonyl or RuO4 too far uphill, by about half of its enthalpy's mean size, so a lack of growth, or etching, may be false even where they agree.", "doubt": "The precursor's carbon has no sink in the model's main runs, so any that stays shuts the face, and limits the growth by assumption. A lack of deposition by the precursor alone, or a window's upper end, is therefore no sign that it's stable. In the other limit, if its carbon can also become graphite with no barrier, which may be too easy, the precursor alone first goes on depositing at 625 °C in rev-vdW-DF2. Only bare C atoms and chains become graphite, so any other fragments can jam the face, and delay that by over 100 K. Near or below the simulated amounts of Nb(Cp)* and Si*, DFT's layers rebuild the face or react, so their saturation is unsure, and a real face may go on reacting.", "rev-vdW-DF2": {"outcomes": {"50 to 125 °C": "no growth of NbSi2", "150 to 650 °C": "no growth of NbSi2, with solid SiC favoured"}, "°C": [100, 150, 200, 250, 300, 350, 400], "Nb in a cycle": [0, 0, 0, 0, 0, 0, 0], "Si in a cycle": [0, 0, 0, 0, 0, 0, 0], "Nb from the precursor alone, with no sink for its carbon": [0, 0, 0, 0, 0, 0, 0], "Nb from the precursor alone, if its residues can form solids, and its carbon graphite, with no barrier": [0, 0, 0, 0, 0, 0, 0], "still_changing_in_the_last_cycle": "575 to 600 °C", "C left in broken ligands by its first dose": [13, 13, 13, 16, 20, 20, 18], "at_400_°C_where_the_cycles_give_no_growth": {"left_on_each_nm2": {"Si*": 16, "Nb(cyclo[CCHCHCHCH])*": 2.2, "CCC*": 2.1, "CCHCHC*": 0.083}, "most_limiting_step": "Nb(cyclo[CCHCHCHCH])* → Nb* + cyclo[CCHCHCHCH]*, in the dose and purge of Si2H6. Its barrier on the bare face is 2.76 eV. Made ten times faster both ways, it raises the growth a few cycles later from 3e-06 to 3e-05, the most of 5 tried that pile up no residue. Over the last 20 of 200 more cycles the mean growth is 3e-05 with that haste, and 3e-06 without. It makes a bare adatom, which real growth may not need."}}, "r²SCAN+rVV10": {"outcomes": {"50 to 150 °C": "no growth of NbSi2", "175 to 650 °C": "no growth of NbSi2, with solid SiC favoured"}, "°C": [100, 150, 200, 250, 300, 350, 400], "Nb in a cycle": [0, 0, 0, 0, 0, 0, 0], "Si in a cycle": [0, 0, 0, 0, 0, 0, 0], "Nb from the precursor alone, with no sink for its carbon": [0, 0, 0, 0, 0, 0, 0], "Nb from the precursor alone, if its residues can form solids, and its carbon graphite, with no barrier": [0, 0, 0, 0, 0, 0, 0], "still_changing_in_the_last_cycle": "600 to 625 °C", "C left in broken ligands by its first dose": [14, 13, 13, 13, 18, 23, 21], "at_400_°C_where_the_cycles_give_no_growth": {"left_on_each_nm2": {"Si*": 16, "Nb(cyclo[CCHCHCHCH])*": 2.6, "CCC*": 1.4, "cyclo[CCCHCHCH]*": 0.17}, "most_limiting_step": "Nb(cyclo[CCHCHCHCH])* → Nb* + cyclo[CCHCHCHCH]*, in the dose and purge of Si2H6. Its barrier on the bare face is 2.89 eV. Made ten times faster both ways, it raises the growth a few cycles later from 3.7e-07 to 3.7e-06, the most of 34 tried that pile up no residue. Over the last 20 of 200 more cycles the mean growth is 3.7e-06 with that haste, and 3.7e-07 without. It makes a bare adatom, which real growth may not need."}}, "optB88-vdW": {"outcomes": {"50 to 100 °C": "no growth of NbSi2", "125 to 650 °C": "no growth of NbSi2, with solid SiC favoured"}, "°C": [100, 150, 200, 250, 300, 350, 400], "Nb in a cycle": [0, 0, 0, 0, 0, 0, 0], "Si in a cycle": [0, 0, 0, 0, 0, 0, 0], "Nb from the precursor alone, with no sink for its carbon": [0, 0, 0, 0, 0, 0, 0], "Nb from the precursor alone, if its residues can form solids, and its carbon graphite, with no barrier": [0, 0, 0, 0, 0, 0, 0], "still_changing_in_the_last_cycle": "550 to 575 °C", "C left in broken ligands by its first dose": [13, 12, 11, 10, 14, 17, 16], "at_400_°C_where_the_cycles_give_no_growth": {"left_on_each_nm2": {"Si*": 14, "CCC*": 2.3, "Nb(cyclo[CCHCHCHCH])*": 2.2}, "most_limiting_step": "The face is still slowly filling with C, of which the doses remove less than they bring."}}, "RPBE": {"outcomes": {"50 to 500 °C": "no growth of NbSi2", "525 to 650 °C": "no growth of NbSi2, with solid SiC favoured"}, "°C": [100, 150, 200, 250, 300, 350, 400], "Nb in a cycle": [0, 0, 0, 0, 0, 0, 0], "Si in a cycle": [0, 0, 0, 0, 0, 0, 0], "Nb from the precursor alone, with no sink for its carbon": [0, 0, 0, 0, 0, 0, 0], "Nb from the precursor alone, if its residues can form solids, and its carbon graphite, with no barrier": [0, 0, 0, 0, 0, 0, 0], "C left in broken ligands by its first dose": [0, 0, 0, 0, 0, 0, 0], "at_400_°C_where_the_cycles_give_no_growth": {"left_on_each_nm2": {"Si*": 14}}}, "rev-vdW-DF2, if every adsorbate crowds every other": {"50 to 125 °C": "no growth of NbSi2", "150 to 650 °C": "no growth of NbSi2, with solid SiC favoured"}}, "one_simulated_cycle": {"about": "Cycle 100 of rev-vdW-DF2's simulation at 400 °C, on each nm². Only the largest amounts are given.", "doses": [{"dose": "NbH3Cp2", "gases_given_off_less_taken_up": {}, "left_after_its_purge": {"Si*": 16, "Nb(cyclo[CCHCHCHCH])*": 2.2, "CCC*": 2.1, "CCHCHC*": 0.083}, "change_in_solids": {}}, {"dose": "Si2H6", "gases_given_off_less_taken_up": {}, "left_after_its_purge": {"Si*": 16, "Nb(cyclo[CCHCHCHCH])*": 2.2, "CCC*": 2.1, "CCHCHC*": 0.083}, "change_in_solids": {}}]}, "simulated_window_up_to_400_°C": {"rev-vdW-DF2": "none", "r²SCAN+rVV10": "none", "optB88-vdW": "none", "RPBE": "none", "agreement": "No functional has one.", "rev-vdW-DF2, if every adsorbate crowds every other": "none"}}